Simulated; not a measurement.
{"material": "Im-3m Ra(100) on Pm-3m CoAl(110)", "family": "joints between two conductors", "design": {"substrate": "CoAl", "film": "Ra", "fit": 1}, "method": "One abrupt interface between two stoichiometric slabs in vacuum, at 0 K, with the film strained to the substrate. Indices are on the axes of each space group's standard setting. Each crystal was relaxed beforehand in r²SCAN+rVV10 in VASP. The learned potential PET-MAD ranked its faces and endings, and with D3 chose the arrangement, and but for magnetic metals and some other magnets set the film's thinning and inner displacements and each slab's far face, which DFT holds as they are. r²SCAN+rVV10 in our DFT code (PAW, 480 eV, dipole correction) relaxed up to 6 Å on each side of the interface, and the same atoms of each slab alone, for up to three pairs of endings. The values are those of the pair with the highest work of separation less the cost of its two cuts, which is the potential's less what the bare slabs gain in DFT.", "check_against_measurements": {"summary": "The works were compared with published values for 30 pairs. The 6 pairs of solid elements, whose values rest on estimated surface energies, were 0.27 J/m² off (root mean square), but the 24 of a metal on a carbide, nitride or boride, mostly measured as liquid drops and then raised by 28% (the median by which the solid metals' calculated surface energies exceed their liquids' measured surface tensions), were 1.3 J/m² too high on average, and their differences hardly beat predicting none (1.15 against 1.26 J/m²). The work functions of 41 faces, nearly all of elements, were 0.31 eV off, and 0.11 eV too low on average. Works between other compounds, and the distance, are unchecked. About a fifth of the library was added after this comparison: most of its magnets, ordered alloys and semimetals, every crystal of over 24 atoms, and those with Pr, Nd or a noble gas.", "properties": {"work of separation": {"bar": "missed, with an error in a change of 1.18 J/m², against a bar of 0.45 and 1.44 for predicting no change", "least_change_taken_as_resolved": "1.45 J/m²"}, "contact potential": {"bar": "missed, with an error in a change of 0.41 eV, against a bar of 0.30 and 0.82 for predicting no change", "least_change_taken_as_resolved": "0.45 eV"}}}, "warnings": ["Nothing tests how far the two crystals would react in time, or whether this interface could be grown. Other faces, endings or oxygen contents can give very different values."], "caution": "Some of these results are doubtful; see the notes after them.", "substrate": {"formula": "CoAl", "space_group": "Pm-3m", "lattice_lengths_A": [2.817, 2.817, 2.817], "face": "(110)", "cells_in_the_ending": 1, "outer_planes_before_relaxing": "CoAl, CoAl at 2.0 Å", "on_the_relaxed_bare_face": "each element's outermost atom lies at a depth of 0.0 Å for Al and 0.2 Å for Co", "bare_work_function_eV": 4.99}, "film": {"formula": "Ra", "space_group": "Im-3m", "lattice_lengths_A": [5.197, 5.197, 5.197], "face": "(100)", "cells_in_the_ending": 1, "outer_planes_before_relaxing": "Ra, Ra at 2.6 Å", "note": "The lattice lengths are the unstrained crystal's, and the bare levels the strained film's.", "bare_work_function_eV": 2.29}, "fit": "5 cells of Ra(100) on 12 of CoAl(110), with [012] along [2-23], in 134.6 Å² and 169 atoms; the film is strained by +2.8% and −3.0% in the plane and +0.7% along its normal", "values": {"work_of_separation_J_per_m2": 1.58, "shortest_distance_across_A": 2.7, "contact_potential_eV": -2.7}, "standard_errors": {}, "definitions": {"work_of_separation_J_per_m2": "The energy to part the interface into two relaxed slabs, with the film still strained.", "shortest_distance_across_A": "The shortest distance between an atom of the substrate and one of the film.", "contact_potential_eV": "The film's work function less the substrate's, on the bare faces that join."}, "search": ["the learned potential PET-MAD, with D3's dispersion, relaxed 32 placings, and has a work of separation of 1.34 J/m² for this one", "CoAl ends, before relaxing and in one cell of its face, in CoAl, CoAl at 2.0 Å"], "other_endings": [], "bonding": "shortest distance across 2.70 Å (Ra–Co, the film's atom first); contacts within 1.17 times their covalent radii and 0.7 Å of both atoms' shortest: Ra–Co 10.4 per nm² at 2.70–3.91 Å, Ra–Al 8.9 per nm² at 3.36–3.66 Å", "structure": {"cell_A": [[8.45, 7.966, 0.0], [-8.45, 7.966, 0.0], [0.0, 0.0, 38.4]], "symbols": "Co Al Co Al Co Al Co Al Co Al Co Al Co Al Co Al Co Al Co Al Co Al Co Al Co Al Co Al Co Al Co Al Co Al Co Al Co Al Co Al Co Al Co Al Co Al Co Al Co Al Co Al Co Al Co Al Co Al Co Al Co Al Co Al Co Al Co Al Co Al Co Al Co Al Co Al Co Al Co Al Co Al Co Al Co Al Co Al Co Al Co Al Co Al Co Al Co Al Co Al Co Al Co Al Co Al Co Al Co Al Co Al Co Al Co Al Co Al Co Al Co Al Co Al Co Al Co Al Co Al Co Al Co Al Co Al Co Al Co Al Co Al Co Al Ra Ra Ra Ra Ra Ra Ra Ra Ra Ra Ra Ra Ra Ra Ra Ra Ra Ra Ra Ra Ra Ra Ra Ra Ra", "substrate_atoms": 144, "positions_from_the_learned_potential_A": [[-5.63, 9.96, 7.48], [-4.22, 7.97, 7.33], [-5.63, 7.97, 9.42], [-4.22, 9.96, 9.37], [-5.63, 9.96, 11.38], [-4.23, 7.97, 11.37], [-5.63, 7.97, 13.36], [-4.22, 9.96, 13.36], [-5.62, 9.96, 15.32], [-4.23, 7.97, 15.37], [-5.64, 7.99, 17.31], [-4.19, 10.0, 17.35], [-2.82, 5.98, 7.48], [-1.41, 3.99, 7.33], [-2.82, 3.98, 9.42], [-1.41, 5.97, 9.37], [-2.82, 5.97, 11.38], [-1.41, 3.98, 11.37], [-2.82, 3.98, 13.35], [-1.42, 5.97, 13.35], [-2.83, 5.97, 15.32], [-1.41, 3.99, 15.36], [-2.86, 3.97, 17.26], [-1.45, 5.95, 17.42], [-2.82, 9.96, 7.48], [-1.41, 7.97, 7.33], [-2.82, 7.97, 9.42], [-1.41, 9.96, 9.37], [-2.82, 9.96, 11.38], [-1.41, 7.97, 11.37], [-2.82, 7.96, 13.36], [-1.41, 9.96, 13.36], [-2.8, 9.96, 15.32], [-1.42, 7.96, 15.34], [-2.81, 7.95, 17.3], [-1.41, 9.92, 17.44], [5.63, 5.98, 7.48], [-1.41, 11.95, 7.33], [-2.82, 11.95, 9.42], [-1.41, 13.94, 9.37], [5.63, 5.97, 11.38], [-1.41, 11.95, 11.37], [-2.81, 11.95, 13.36], [-1.4, 13.94, 13.36], [5.64, 5.98, 15.32], [-1.39, 11.95, 15.36], [-2.79, 11.99, 17.27], [-1.37, 13.98, 17.35], [0.0, 1.99, 7.48], [-7.04, 7.97, 7.33], [0.0, 15.93, 9.42], [1.41, 1.99, 9.37], [0.0, 1.99, 11.38], [-7.04, 7.97, 11.37], [-8.45, 7.97, 13.35], [1.41, 1.99, 13.35], [0.01, 1.99, 15.3], [-7.03, 7.97, 15.35], [0.02, 0.06, 17.26], [1.45, 2.03, 17.4], [0.0, 5.98, 7.48], [1.41, 3.99, 7.33], [0.0, 3.98, 9.42], [1.41, 5.97, 9.37], [0.0, 5.97, 11.38], [1.41, 3.98, 11.37], [-0.0, 3.98, 13.35], [1.41, 5.97, 13.35], [-0.01, 5.97, 15.29], [1.41, 3.97, 15.35], [0.0, 3.98, 17.31], [1.43, 5.93, 17.25], [0.0, 9.96, 7.48], [1.41, 7.97, 7.33], [0.0, 7.97, 9.42], [1.41, 9.96, 9.37], [0.0, 9.96, 11.38], [1.41, 7.97, 11.37], [-0.0, 7.96, 13.35], [1.4, 9.96, 13.36], [-0.01, 9.95, 15.32], [1.41, 7.96, 15.33], [-0.01, 7.91, 17.26], [1.38, 9.92, 17.36], [0.0, 13.94, 7.48], [1.41, 11.95, 7.33], [0.0, 11.95, 9.42], [1.41, 13.94, 9.37], [0.0, 13.94, 11.38], [1.41, 11.95, 11.37], [0.0, 11.95, 13.36], [1.41, 13.94, 13.36], [0.01, 13.95, 15.32], [1.39, 11.95, 15.36], [0.0, 11.95, 17.34], [1.41, 13.97, 17.44], [2.82, 5.98, 7.48], [4.23, 3.99, 7.33], [2.82, 3.98, 9.42], [4.22, 5.97, 9.37], [2.82, 5.97, 11.38], [4.22, 3.98, 11.37], [2.82, 3.98, 13.35], [4.23, 5.98, 13.35], [2.83, 5.98, 15.29], [-4.22, 11.96, 15.34], [2.85, 4.01, 17.27], [4.23, 6.0, 17.4], [2.82, 9.96, 7.48], [4.23, 7.97, 7.33], [2.82, 7.97, 9.42], [4.22, 9.96, 9.37], [2.82, 9.96, 11.38], [4.22, 7.97, 11.37], [2.82, 7.96, 13.35], [4.22, 9.96, 13.35], [2.81, 9.95, 15.31], [4.23, 7.96, 15.36], [2.79, 7.95, 17.3], [4.22, 9.93, 17.36], [-5.63, 5.98, 7.48], [-4.22, 3.99, 7.33], [2.82, 11.95, 9.42], [-4.22, 5.97, 9.37], [-5.63, 5.97, 11.38], [4.22, 11.95, 11.37], [2.81, 11.95, 13.36], [-4.23, 5.97, 13.36], [-5.65, 5.97, 15.32], [4.22, 11.94, 15.34], [2.79, 11.92, 17.27], [-4.25, 5.94, 17.35], [5.63, 9.96, 7.48], [7.04, 7.97, 7.33], [5.63, 7.97, 9.42], [-1.41, 1.99, 9.37], [5.63, 9.96, 11.38], [7.04, 7.97, 11.37], [5.63, 7.97, 13.35], [-1.41, 1.99, 13.35], [5.62, 9.96, 15.29], [7.04, 7.97, 15.34], [5.66, 7.98, 17.3], [-1.44, 2.04, 17.3], [0.96, 6.35, 31.07], [2.63, 3.15, 28.14], [0.94, 6.32, 25.42], [2.44, 3.35, 22.79], [0.74, 7.29, 20.1], [-2.42, 12.73, 31.07], [-0.75, 9.53, 28.14], [-2.44, 12.7, 25.42], [-0.72, 9.59, 23.21], [-2.43, 12.25, 20.14], [-0.73, 1.57, 31.07], [0.94, 14.31, 28.14], [-0.75, 1.54, 25.42], [0.89, 14.21, 23.26], [-0.44, 0.59, 20.1], [-4.11, 7.95, 31.07], [-2.44, 4.75, 28.14], [-4.13, 7.92, 25.42], [-2.26, 4.52, 22.77], [-4.13, 7.96, 20.17], [2.65, 11.13, 31.07], [4.32, 7.93, 28.14], [2.63, 11.1, 25.42], [4.32, 7.95, 22.86], [2.57, 11.65, 20.14]], "relaxed_positions_A": [[-5.63, 9.96, 7.48], [-4.22, 7.97, 7.33], [-5.63, 7.97, 9.42], [-4.22, 9.96, 9.37], [-5.63, 9.96, 11.38], [-4.23, 7.97, 11.37], [-5.63, 7.97, 13.36], [-4.22, 9.96, 13.36], [-5.63, 9.96, 15.33], [-4.22, 7.97, 15.39], [-5.66, 7.97, 17.33], [-4.22, 9.96, 17.38], [-2.82, 5.98, 7.48], [-1.41, 3.99, 7.33], [-2.82, 3.98, 9.42], [-1.41, 5.97, 9.37], [-2.82, 5.97, 11.38], [-1.41, 3.98, 11.37], [-2.81, 3.98, 13.37], [-1.41, 5.97, 13.37], [-2.82, 5.97, 15.33], [-1.4, 3.98, 15.41], [-2.88, 3.99, 17.32], [-1.43, 5.96, 17.38], [-2.82, 9.96, 7.48], [-1.41, 7.97, 7.33], [-2.82, 7.97, 9.42], [-1.41, 9.96, 9.37], [-2.82, 9.96, 11.38], [-1.41, 7.97, 11.37], [-2.82, 7.97, 13.36], [-1.41, 9.96, 13.36], [-2.82, 9.96, 15.33], [-1.43, 7.96, 15.34], [-2.79, 7.96, 17.33], [-1.41, 9.95, 17.39], [5.63, 5.98, 7.48], [-1.41, 11.95, 7.33], [-2.82, 11.95, 9.42], [-1.41, 13.94, 9.37], [5.63, 5.97, 11.38], [-1.41, 11.95, 11.37], [-2.81, 11.95, 13.36], [-1.41, 13.94, 13.37], [5.62, 5.98, 15.35], [-1.4, 11.95, 15.38], [-2.85, 11.95, 17.29], [-1.4, 13.96, 17.34], [0.0, 1.99, 7.48], [-7.04, 7.97, 7.33], [0.0, 15.93, 9.42], [1.41, 1.99, 9.37], [0.0, 1.99, 11.38], [-7.04, 7.97, 11.37], [-8.45, 7.97, 13.36], [1.41, 1.99, 13.37], [0.0, 2.0, 15.34], [-7.02, 7.97, 15.34], [0.03, 0.02, 17.23], [1.43, 2.01, 17.38], [0.0, 5.98, 7.48], [1.41, 3.99, 7.33], [0.0, 3.98, 9.42], [1.41, 5.97, 9.37], [0.0, 5.97, 11.38], [1.41, 3.98, 11.37], [-0.0, 3.98, 13.37], [1.41, 5.97, 13.37], [-0.0, 5.97, 15.34], [1.4, 3.98, 15.4], [0.0, 3.98, 17.42], [1.43, 5.95, 17.36], [0.0, 9.96, 7.48], [1.41, 7.97, 7.33], [0.0, 7.97, 9.42], [1.41, 9.96, 9.37], [0.0, 9.96, 11.38], [1.41, 7.97, 11.37], [0.0, 7.97, 13.36], [1.41, 9.96, 13.37], [-0.0, 9.96, 15.33], [1.43, 7.96, 15.37], [-0.03, 7.95, 17.23], [1.4, 9.94, 17.34], [0.0, 13.94, 7.48], [1.41, 11.95, 7.33], [0.0, 11.95, 9.42], [1.41, 13.94, 9.37], [0.0, 13.94, 11.38], [1.41, 11.95, 11.37], [-0.0, 11.95, 13.36], [1.41, 13.94, 13.36], [0.01, 13.94, 15.33], [1.4, 11.95, 15.38], [0.0, 11.95, 17.36], [1.41, 13.95, 17.39], [2.82, 5.98, 7.48], [4.23, 3.99, 7.33], [2.82, 3.98, 9.42], [4.22, 5.97, 9.37], [2.82, 5.97, 11.38], [4.22, 3.98, 11.37], [2.81, 3.98, 13.37], [4.22, 5.98, 13.37], [2.83, 5.98, 15.35], [-4.23, 11.95, 15.36], [2.88, 3.98, 17.31], [4.23, 6.0, 17.49], [2.82, 9.96, 7.48], [4.23, 7.97, 7.33], [2.82, 7.97, 9.42], [4.22, 9.96, 9.37], [2.82, 9.96, 11.38], [4.22, 7.97, 11.37], [2.82, 7.97, 13.37], [4.23, 9.96, 13.37], [2.83, 9.96, 15.35], [4.22, 7.97, 15.43], [2.8, 7.96, 17.39], [4.22, 9.94, 17.49], [-5.63, 5.98, 7.48], [-4.22, 3.99, 7.33], [2.82, 11.95, 9.42], [-4.22, 5.97, 9.37], [-5.63, 5.97, 11.38], [4.22, 11.95, 11.37], [2.81, 11.95, 13.36], [-4.22, 5.97, 13.36], [-5.63, 5.98, 15.33], [4.23, 11.95, 15.35], [2.85, 11.94, 17.29], [-4.23, 5.98, 17.38], [5.63, 9.96, 7.48], [7.04, 7.97, 7.33], [5.63, 7.97, 9.42], [-1.41, 1.99, 9.37], [5.63, 9.96, 11.38], [7.04, 7.97, 11.37], [5.63, 7.97, 13.37], [-1.41, 1.99, 13.37], [5.62, 9.96, 15.35], [7.02, 7.97, 15.37], [5.65, 7.97, 17.38], [-1.43, 2.02, 17.37], [0.92, 6.4, 30.59], [2.59, 3.2, 27.65], [0.9, 6.37, 24.93], [2.2, 3.92, 20.32], [0.27, 7.8, 19.92], [-2.46, 12.77, 30.59], [-0.79, 9.57, 27.65], [-2.48, 12.74, 24.93], [-0.73, 9.64, 23.09], [-2.08, 12.11, 20.07], [-0.77, 1.62, 30.59], [0.9, 14.35, 27.65], [-0.79, 1.59, 24.93], [0.84, 14.25, 23.09], [-0.19, 0.19, 19.92], [-4.15, 7.99, 30.59], [-2.48, 4.79, 27.65], [-4.17, 7.96, 24.93], [-2.09, 4.05, 20.33], [-4.17, 7.97, 20.21], [2.61, 11.18, 30.59], [4.28, 7.98, 27.65], [2.59, 11.15, 24.93], [4.27, 7.97, 21.01], [2.19, 11.79, 20.07]], "largest_force_eV_per_A": 0.113}, "notes_on_the_results": {"warnings": ["The joined cell has rearranged, moving an atom of Ra in Ra by 2.2 Å, and another search could end elsewhere.", "In the joined cell, through much of the slab of Ra, some distances between neighbours have changed by about 0.4 Å beyond any strain, so it may no longer have the structure that is named.", "Relaxation hadn't settled in the joined cell (0.11 eV/Å)."]}, "run_times": ["structure search with the learned potential PET-MAD and D3 (169 atoms): 175 s on 16 vCPUs (AMD EPYC).", "r²SCAN+rVV10 relaxation of a slab in our DFT code, 3 runs (169 atoms): 5,546 to 6,244 s each on 60 vCPUs (Intel Xeon).", "r²SCAN+rVV10 single point of a slab in our DFT code (169 atoms): 9,648 s on 60 vCPUs (Intel Xeon).", "r²SCAN+rVV10 relaxation of a slab in our DFT code (144 atoms): 145 s on 16 vCPUs (Intel Xeon).", "r²SCAN+rVV10 single point of a slab in our DFT code (144 atoms): 150 s on 16 vCPUs (Intel Xeon).", "r²SCAN+rVV10 relaxation of a slab in our DFT code (25 atoms): 389 s on 16 vCPUs (Intel Xeon).", "r²SCAN+rVV10 single point of a slab in our DFT code (25 atoms): 254 s on 16 vCPUs (Intel Xeon).", "a step, with no result as it stopped with an error, 6 runs: 4 to 7 s each on 16 vCPUs (Intel Xeon)."]}